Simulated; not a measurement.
{"formula": "KAlH4P4O14", "space_group": "P-1", "property": "lattice thermal conductivity", "of": {"temperature_K": 300}, "method": {"name": "the phonons' Boltzmann equation with three-phonon, four-phonon and isotope scattering, and wave-like tunnelling between branches, on forces from r²SCAN+rVV10", "program": "The DFT code, and phono3py 4.13, with our own scripts for the force constants, the four-phonon rates and the isotopes' scattering", "known_error": "In our test of r²SCAN+rVV10 near 300 K on 14 crystals of layers or chains, and none of molecules, it was typically a factor of 1.4 from the measured value, and mostly too high. None of those was a metal or a magnet, or held hydrogen. Our first tests had four-phonon rates from the quartic constants alone. With this record's method, on r²SCAN's or r²SCAN+rVV10's forces from the DFT code, 68 crystals' conductivities near 300 K lay a median of 12% above their measured values, and missed them by a factor of 1.3 on average. Most of those have no molecular ion."}, "notes": ["The crystal is taken as perfectly ordered, and any mixing of its elements on one kind of site, as in a solid solution, would usually lower the conductivity, and greatly if their masses differ widely.", "The conductivity is a mean over directions, for the perfect lattice as it is at 0 K, whether or not that survives to this temperature.", "The force constants were fitted to the forces in 142 randomly displaced supercells, with Born charges found by perturbation theory with r²SCAN.", "Across weak bonds the value is the least sure: in three layered crystals, other random supercells moved it by 11 to 24%, and the ratio of the best direction to the worst by up to 37%.", "The strongest bonds set the cubic forces' share, which says little of a loosely held atom.", "The carriers' medians are weighted by the heat that each mode carries, and that of the free path needn't be the product of the other two. These medians follow whichever modes still carry the heat, so more scattering can raise them.", "The carriers' speed along a direction is only its part that way, and the figures that name no direction are of the mean.", "Branches are counted from the lowest at each wavevector.", "The phonons' mesh has 225 wavevectors, and a listed mode's share of the heat is that of all its equivalent wavevectors together. The modes nearest Γ also stand for the longer waves that the mesh misses, so their shares, and those of the lowest frequencies, depend on the mesh.", "Tunnelling between branches is in the conductivity, and is left out of the shares of the heat and of the medians.", "Hydrogen's zero-point motion is large, and its effect on the force constants is left out. In our test, r²SCAN gave LiH 1.5 times its measured conductivity, and NaH 3 times a pressed pellet's.", "An element's sites are numbered in the order in which the structure lists them.", "Wavevectors q are in the reciprocal axes of the conventional cell.", "The remaining notes are on the crystal's structure and ground state.", "The gap in r²SCAN+rVV10 is typically 20 to 30% too narrow, by our tests."], "structure": {"cell": {"a": 4.849, "b": 7.377, "c": 7.648, "alpha": 82.54, "beta": 84.25, "gamma": 74.63}, "sites": [["K", "1a", 0, 0, 0], ["Al", "1c", 0, 0.5, 0], ["H", "2i", 0.1224, 0.7878, 0.4156], ["H", "2i", 0.3093, 0.9965, 0.616], ["P", "2i", 0.3156, 0.2368, 0.3175], ["P", "2i", 0.4214, 0.6085, 0.2294], ["O", "2i", 0.1667, 0.2779, 0.1478], ["O", "2i", 0.1638, 0.1614, 0.4794], ["O", "2i", 0.2483, 0.629, 0.0709], ["O", "2i", 0.2644, 0.4111, 0.8129], ["O", "2i", 0.3054, 0.7807, 0.3364], ["O", "2i", 0.3696, 0.4319, 0.3606], ["O", "2i", 0.3817, 0.8982, 0.7174]], "relaxed_in": "r²SCAN+rVV10", "starting_structure": "a calculated one from the Materials Project"}, "values": {"conductivity_W_per_m_K": 2.9, "conductivity_by_axis_W_per_m_K": {"a": 3.1, "b": 2.2, "c": 2.8}, "principal_conductivities_W_per_m_K": [1.8, 3.0, 4.0], "isotopically_pure_conductivity_W_per_m_K": 2.9, "conductivity_in_100_nm_grains_W_per_m_K": 2.4, "conductivity_by_axis_within_one_100_nm_grain_W_per_m_K": {"a": 2.6, "b": 1.8, "c": 2.3}, "frequency_below_which_heat_is_carried_in_100_nm_grains_cm-1": {"50%": 68, "90%": 318}, "percent_of_heat_by_the_lowest_three_branches_in_100_nm_grains": 58, "lattice_thermal_diffusivity_mm2_per_s": 1.4, "isochoric_heat_capacity_MJ_per_m3_K": 2.09, "heat_carriers": {"median_free_path_nm": 15, "median_speed_km_per_s": 3.0, "median_lifetime_ps": 4.8, "percent_of_heat_capacity_that_carries_half_the_heat": 0.96}, "heat_carriers_along_the_best_direction": {"median_speed_km_per_s": 2.4, "median_lifetime_ps": 6.2, "percent_of_heat_capacity_that_carries_half_the_heat": 0.54}, "heat_carriers_along_the_worst_direction": {"median_speed_km_per_s": 1.6, "median_lifetime_ps": 5.3, "percent_of_heat_capacity_that_carries_half_the_heat": 0.65}, "frequency_below_which_heat_is_carried_cm-1": {"50%": 59, "90%": 260}, "percent_of_heat_by_frequency_cm-1": {"0 to 50": 40, "50 to 100": 32, "100 to 150": 9, "150 to 200": 5, "200 to 250": 4, "250 to 300": 2, "300 to 350": 2, "350 to 400": 1, "400 to 450": 1, "450 to 500": 2, "over 500": 3}, "percent_of_heat_by_branch": {"1": 24, "2": 24, "3": 18, "4": 4, "5": 3, "6": 2, "7 to 72": 25}, "modes_that_carry_the_most_heat": [{"branch": 3, "at": "q = (0, 1/5, 0)", "equivalent_wavevectors": 2, "frequency_cm-1": 58, "speed_km_per_s": 6.3, "lifetime_ps": 8.9, "percent_of_heat": 3.8}, {"branch": 2, "at": "q = (1/9, 0, 0)", "equivalent_wavevectors": 2, "frequency_cm-1": 31, "speed_km_per_s": 5.1, "lifetime_ps": 15, "percent_of_heat": 3.5}, {"branch": 3, "at": "q = (0, 0, 1/5)", "equivalent_wavevectors": 2, "frequency_cm-1": 49, "speed_km_per_s": 5.9, "lifetime_ps": 9.5, "percent_of_heat": 3.4}, {"branch": 1, "at": "q = (1/9, 0, 0)", "equivalent_wavevectors": 2, "frequency_cm-1": 24, "speed_km_per_s": 3.6, "lifetime_ps": 26, "percent_of_heat": 3.0}, {"branch": 2, "at": "q = (0, 0, 1/5)", "equivalent_wavevectors": 2, "frequency_cm-1": 37, "speed_km_per_s": 5.2, "lifetime_ps": 9.2, "percent_of_heat": 2.6}, {"branch": 2, "at": "q = (1/9, 1/5, 0)", "equivalent_wavevectors": 2, "frequency_cm-1": 39, "speed_km_per_s": 4.7, "lifetime_ps": 12, "percent_of_heat": 2.5}, {"branch": 3, "at": "q = (1/9, 0, 0)", "equivalent_wavevectors": 2, "frequency_cm-1": 47, "speed_km_per_s": 5.5, "lifetime_ps": 7.9, "percent_of_heat": 2.1}, {"branch": 1, "at": "q = (0, 1/5, 0)", "equivalent_wavevectors": 2, "frequency_cm-1": 25, "speed_km_per_s": 3.5, "lifetime_ps": 14, "percent_of_heat": 1.9}], "heat_capacity_weighted_anharmonic_linewidth_percent_of_frequency": 2.1, "cubic_forces_at_classical_thermal_displacements_percent_of_harmonic": 14, "four_phonon_percent_of_heat_carrying_phonons_scattering": 8, "tunnelling_percent_of_conductivity": 12}, "ground_state": {"method": "r²SCAN+rVV10", "program": "dft", "energy_above_hull_meV_per_atom": 0, "magnetic_order": "none"}, "notes_on_the_results": {"notes": ["The isotopes' scattering is by Tamura's formula, with each atom's density of modes from our own sum over 13,888 wavevectors, in place of phono3py's widths.", "The four-phonon rates are our own sum of the golden rule. Beside the quartic constants, their amplitude has the cubic ones in second order, which cancel much of the quartic term where stiff bonds swing.", "Resonances, which the three-phonon rates already count, are subtracted from the four-phonon ones, and a rate that then falls below zero is set to zero.", "The direction of the lowest principal value lies 29° from b.", "The conductivity would be 8% higher without four-phonon scattering, and unchanged in the relaxation-time approximation.", "Our own correction for the longest sound waves, which phono3py's mesh samples poorly, gives 15% of the conductivity.", "The grains' walls are taken to scatter every phonon. The conductivity in grains includes 0.36 W/(m K) of tunnelling, which was calculated again with the walls' scattering added to the modes' widths. The values by axis within one grain include tunnelling.", "Tunnelling isn't calculated again for the mean values without four-phonon scattering and with one isotope of each element, but is held at 0.36 W/(m K).", "By the fitted force constants, the lowest optical mode at Γ is 76 cm⁻¹, with 86% of its kinetic energy on O (24% on O4 and 22% on O2) and 13% on P; and the lowest mode of the waves that double the cell, at q = (1/2, 1/2, 0), is 37 cm⁻¹, with 73% of its kinetic energy on O (22% on O4 and 17% on O1) and 18% on P (15% on P1). Under 40 cm⁻¹ the fit can be off by tens of cm⁻¹, and can hide a weak instability. A mode can be low because its atoms are heavy, so these shares needn't show which atom is held most loosely.", "A separate calculation of its harmonic spectrum, by frozen waves, found no imaginary mode at its own wavevectors."]}, "run_times": {"this_property": ["Drawing of randomly displaced supercells: 6 s on 4 vCPUs (AMD EPYC).", "r²SCAN+rVV10 single point, 146 runs: from 7 s (72 atoms, 2×2×2 k-mesh) to 22 s (120 atoms, 2×2×2 k-mesh) on 16 vCPUs (AMD EPYC), summing to 29 min.", "r²SCAN DFPT permittivity and Born charges with their ground state (24 atoms, 40 k-points, further k-points of its own for the field's response): 21 s on 16 vCPUs (AMD EPYC).", "phono3py and our own script, phonon Boltzmann transport with three-phonon scattering and randomly sampled four-phonon processes, after a fit of force constants to given forces (24 atoms, 225 three-phonon q-points): 29 min on 16 vCPUs (AMD EPYC).", "Together these used 16 vCPU-hours."]}}